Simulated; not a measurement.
{"step": "Ru(PhEt)(chd)* → Ru(cyclo[CH2CHCHCHCHCH])(PhEt)* + H*", "covered_by": "O*, 10 in the cell, or 5.9 a nm²", "abbreviations": {"PhEt": "ethylbenzene, C8H10", "chd": "1,3-cyclohexadiene, C6H8"}, "face": "Ru(10-15)", "about": "Part of a network of reactions for the thermal atomic layer deposition of Ru on itself. The slab was cut from the crystal at rev-vdW-DF2's lattice (a = 2.711, c = 4.276 Å), and is 7.2 Å thick, with its lowest 50% of atoms held. It has narrow (0001) terraces, between steps of both close-packed sorts. In rev-vdW-DF2's tests of this slab with Cl, CO and an adatom, a finer k-mesh than the energies' moved an energy of adsorption by up to 0.01 eV (0.6%), a wider cell (where the site was the same) by 0.01 eV (0.6%), and more held layers by 0.13 eV (7.0%), where the percentages are of those energies' mean size.", "method": "Plane-wave PAW DFT in our DFT code. rev-vdW-DF2 made the structures and vibrations, from starts that learned potentials proposed, and r²SCAN+rVV10, optB88-vdW and RPBE are single points on those structures. optB88-vdW is close kin to rev-vdW-DF2, so their agreement shows little. RPBE has no dispersion, so it binds large fragments too weakly, to the slab and to each other. A star marks what is adsorbed. Energies are electronic, with no zero-point energy unless they say so. PET-MAD ran with D3 dispersion. The slab is Ru100, with its lowest 50 atoms held, in a cell of 1.69 nm² by 25 Å, with a dipole correction. Its k-mesh is 2×2 shifted for structures and 2×2 shifted for energies, which are extrapolated from a Gaussian smearing of 0.2 eV. Each energy had a search for lower electronic states. rev-vdW-DF2's also tested for a magnet, and the other methods have spin only where it found one. In a bond or a structure the slab's atoms are marked (s) and the layer's (l), and z is from the slab's highest atom under the layer alone. Atoms count as bonded within 1.22 times the sum of their covalent radii plus 0.1 Å, and hollows of different stacking aren't told apart. Wavenumbers are with the slab held still, so by the reduced mass the stretch of a bond to one of its atoms is too low, by up to about half where that atom is much the lighter. The layer is held still too, so the stretch of a heavy atom's bond to one of its light atoms can be several times too low. The layer's copies are spectators, and whatever the equation names is added to them. Every structure has that same count, which stay whole on the slab but are arranged anew, and its energy is taken against the layer alone, as its own search arranged it, which needn't be the lowest way. What is added can squeeze the spectators into the rest of a small cell, which can cost more than on a wide face at this coverage. Only a metal atom that is added, bare or in a complex, may bond to spectators, and not if one of its ligands is their like. Any other bond to one counts as another species, and so as another step. Whether such a layer would form, or last at a process's temperature, isn't tested here. Each reactant and product is at its lowest found, in a cell of its own with the whole layer. But Ru(PhEt)(chd)* was sought by landing the free molecule, so a lower form may lie behind a barrier. A path may pass through such a form, and the values still count from the given one.", "the_layer_alone_in_rev-vdW-DF2": {"copies_by_their_bonds": {"O to 3 Ru": 8, "O to 2 Ru": 2}}, "search": "The learned potential PET-MAD began 18 scans and 40 guesses with the bonds half made, tried tops in 80 further arrangements of the spectators, and refined the lowest. A further search put DFT's top on the clean face among the spectators. Another search began from a low pose of Ru(PhEt)(chd)* that DFT had relaxed, and DFT also tried pulling that apart. DFT tried only the lowest few paths, and a lower one may exist. Moves between sites, of the spectators too, are taken to be faster than the step.", "known_errors": ["Against 15 barriers of small molecules on Ru, Rh, Ir and NiAl, derived from measurements (three are those of functionals that match molecular beams, one of them RPBE), the mean absolute error was 0.41 eV (46% of the mean size) in rev-vdW-DF2, 0.50 (55%) in r²SCAN+rVV10, 0.35 (39%) in optB88-vdW and 0.16 (18%) in RPBE. On average rev-vdW-DF2 put the 7 from the gas 0.56 eV (77%) too low, the 5 splittings on the surface 0.29 eV (31%) too low and the 3 recombinations 0.28 eV (22%) too high. In rev-vdW-DF2, 29 differences between them of over 0.2 eV (0.87 on average) were 58% off, and 86% had the right sign. So rev-vdW-DF2 missed our pass mark (0.2 eV and 25%, with differences under 50% off and 85% right in sign). RPBE met it. Trends between faces are barely tested. No measured case had a halogen, a precursor or a large ligand, or was on Mo or a silicide.", "In all 26 whole reactions that were checked against tabulated enthalpies (of metal halides, carbonyls and RuO₄), all four methods put the way from the gaseous precursor to the film too far uphill, by a mean 1.6 to 1.9 eV a molecule (47% to 57% of the mean size). Their spread doesn't show this error, and how it's shared among the steps is unknown.", "That check is of clean faces. Among spectators only two values were checked, water's binding among O on Ru and CO's barrier to burning among O on Rh (with 0.44 of a layer, against the measured 0.5), and the mean absolute error was 0.18 eV (20% of the mean size) in rev-vdW-DF2, 0.33 (37%) in r²SCAN+rVV10, 0.18 (21%) in optB88-vdW and 0.27 (30%) in RPBE. These are too few for a pass.", "A lower arrangement may exist. A fragment that is no step's reactant has seldom had such a start.", "Of 161 random states and tops on covered faces, a search twice as long from another seed found one lower by over 0.1 eV for 29 (18%), by 1.12 eV at most, and only a higher one for 25. It found one for 1 of the 2 that had none.", "In 14 random cases with no spin in the narrower cells, VASP's r²SCAN+rVV10 gave the saddles' heights over their two ends within 0.008 eV of this program's on average (1.0% of their mean size), and 0.04 eV at worst."], "outcome": "The top is a saddle that was converged on DFT's forces, with a negative curvature along its mode. DFT relaxations from its two sides gave the structures before and after it. Those could stop at 0.05 eV/Å, so either may be a shelf and no true minimum.", "top_above_the_reactants_eV": {"covered": {"rev-vdW-DF2": 0.13, "r²SCAN+rVV10": 0.28, "optB88-vdW": 0.15, "RPBE": -0.04, "range": "0.32 eV, 213% of their mean size (0.15 eV without RPBE)"}}, "top_above_the_free_molecule_eV": {"covered": {"rev-vdW-DF2": -3.15, "r²SCAN+rVV10": -3.52, "optB88-vdW": -3.18, "RPBE": 0.2, "range": "3.72 eV, 148% of their mean size (0.37 eV without RPBE)", "signs": "differ, but only by RPBE's"}, "clean": {"rev-vdW-DF2": -5.25, "r²SCAN+rVV10": -5.9, "optB88-vdW": -5.06, "RPBE": -1.99}}, "entrance": "PET-MAD pressed the molecule through the layer onto the slab and lifted it off in several ways, and DFT relaxed only the highest point of the lowest one or two, with the height of its centre held and springs that keep its bonds from stretching far, which can raise it. A point whose layer then moved by over 0.8 Å is passed over, so the easiest way in may be lower. It lay 2.7 Å from the slab, and at -0.81 eV against the free molecule in rev-vdW-DF2. So no clear barrier over the gas was seen, but the potential may hide one further in.", "rates": {"about": "By transition-state theory, at kT/h over the highest in free energy of the top and the two sides, with no tunnelling, diffusion or count of equivalent paths. Where two fragments meet, a constant is per site, and is to be multiplied by both coverages. The adsorbate's atoms vibrate harmonically on a rigid slab, with imaginary modes and those under 50 cm⁻¹ raised to that, which understates the entropy of what is loosely bound. They leave out the layer's own vibrations and the entropy of its arrangements. The products apart have no energy here, so no rise to them is counted.", "°C": [200, 300, 400], "forward": {"rev-vdW-DF2_zero_point_change_to_the_top_eV": -0.12, "rev-vdW-DF2_prefactor_over_the_top_at_300_°C_per_s": "3.2e+12", "log10_rate_constant_per_s": {"rev-vdW-DF2": [12.4, 12.4, 12.5], "r²SCAN+rVV10": [10.8, 11.1, 11.4], "optB88-vdW": [12.1, 12.2, 12.3], "RPBE": [13.0, 13.1, 13.1], "range": [2.2, 2.0, 1.7], "range_without_RPBE": [1.6, 1.3, 1.1]}}, "from_the_gas": {"about": "Of an ideal gas that is trapped at every collision, and then either leaves or takes this step, on 15 sites a nm². It assumes a free way to where the path begins, which may be a ready hole in the layer, so the real chance may be orders of magnitude lower.", "collisions_per_site_and_s_at_10_Pa": [4800.0, 4300.0, 4000.0], "log10_chance_per_collision_if_the_way_in_is_free": {"rev-vdW-DF2": [0.0, 0.0, 0.0], "r²SCAN+rVV10": [0.0, 0.0, 0.0], "optB88-vdW": [0.0, 0.0, 0.0], "RPBE": [-9.1, -8.5, -8.1], "range": [9.1, 8.5, 8.1], "range_without_RPBE": [0.0, 0.0, 0.0]}}}, "in_rev-vdW-DF2": {"apart": {"Ru(PhEt)(chd)*": "Ru to 5 Ru; C to 1 Ru (×7); C to 2 Ru"}, "along_the_path": {"before": {"eV_against_the_top_on_the_structures_mesh": -0.09, "parting_C29–H30_Å": 1.19, "bonded": "Ru to 5 Ru; C to 1 Ru (×10); H to 1 Ru"}, "top": {"eV_against_the_top_on_the_structures_mesh": 0.0, "parting_C29–H30_Å": 1.51, "bonded": "Ru to 5 Ru; C to 1 Ru (×10); H to 1 Ru"}, "after": {"eV_against_the_top_on_the_structures_mesh": -0.21, "parting_C29–H30_Å": 2.36, "bonded": "Ru to 5 Ru; C to 1 Ru (×10); H to 2 Ru"}}, "at_the_top": {"bonds_to_the_slab_Å": {"Ru1–Ru(s)": [2.49, 2.56, 2.59, 2.62, 2.71], "C9–Ru(s)": [2.26], "C10–Ru(s)": [2.34], "C12–Ru(s)": [2.18], "C14–Ru(s)": [2.25], "C16–Ru(s)": [2.19], "C18–Ru(s)": [2.21], "C20–Ru(s)": [2.3], "C22–Ru(s)": [2.32], "C29–Ru(s)": [2.35], "H30–Ru(s)": [1.74], "C32–Ru(s)": [2.2]}, "own_bonds_Å": {"C2–C6": 1.53, "C6–C9": 1.52, "C9–C10": 1.46, "C10–C12": 1.43, "C12–C14": 1.42, "C14–C16": 1.48, "Ru1–H17": 1.91, "C9–C18": 1.42, "C16–C18": 1.48, "C20–C22": 1.42, "Ru1–C24": 2.13, "C22–C24": 1.45, "C24–C26": 1.52, "C26–C29": 1.51, "C20–C32": 1.45, "C29–C32": 1.44}, "bader_charge_e": -0.23, "bader_charges_e": {"Ru1": 0.22, "C2": 0.02, "C6": 0.06, "C9": -0.08, "C10": -0.09, "C12": -0.1, "C14": -0.11, "C16": -0.16, "C18": -0.11, "C20": -0.09, "C22": -0.1, "C24": -0.15, "C26": 0.06, "C29": -0.06, "C32": -0.11}, "work_function_eV": {"the_layer_alone": 5.87, "with_it": 4.53}, "wavenumbers_cm-1": "693i 65 94 102 109 118 131 136 152 159 177 197 215 237 254 255 302 329 340 349 377 399 426 477 498 529 539 542 555 587 605 625 712 755 798 812 812 824 835 858 864 871 887 900 922 926 932 940 960 979 1003 1032 1046 1062 1067 1098 1116 1126 1130 1147 1168 1180 1223 1235 1253 1266 1298 1305 1344 1355 1360 1372 1375 1402 1407 1415 1417 1438 1440 1443 1448 1630 2520 2853 2880 2928 2951 2957 2975 2992 3012 3020 3054 3062 3070 3077 3078 3086 3101", "to_the_nearest_spectators_Å": ["H33–O(l) 2.23", "H15–O(l) 2.59", "C20–O(l) 2.71"]}}, "notes": ["Where a top lies below the reactants or the products, the barrier is only the rise to the higher of those.", "In RPBE the reactant lies above the free molecule at this structure, so barriers and rates from that state mean little there."], "doubts": ["Some of these results are doubtful; see the notes after them."], "notes_on_the_results": {"doubts": ["Ru(PhEt)(chd)* is 0.27 eV higher in rev-vdW-DF2 in the lowest pose found with no bond past the usual limit.", "Ru(PhEt)(chd)* on the clean face is 0.23 eV higher in rev-vdW-DF2 in the lowest pose found with no bond past the usual limit.", "Ru(PhEt)(chd)* on the clean face has a ring that lies on the slab, and holds its Ru by only one carbon, so it's well on the way to splitting.", "In rev-vdW-DF2 1 of 3 starts of Ru(PhEt)(chd)* on the clean face didn't stay as they were. The lowest of those became Ru(PhEt)* + chd*, 0.43 eV above the given state, which may be short-lived."]}, "run_times": ["a search for a fragment's layers with the learned potential PET-MAD (140 atoms): 4,876 s on 16 vCPUs (AMD EPYC).", "anneals by molecular dynamics, and relaxations with a learned potential, and not DFT (110 atoms): 48 s on one shared H100.", "relaxations with a learned potential, and not DFT (110 atoms): 1 s on one shared H100.", "rev-vdW-DF2 relaxation of a slab in our DFT code, 5 runs (110 atoms): 116 to 228 s each on 16 vCPUs (AMD EPYC, Intel Xeon).", "rev-vdW-DF2 single point on a slab in our DFT code, with a search for lower electronic states, 4 runs (110 to 143 atoms): 81 to 1,042 s each on 16 vCPUs (AMD EPYC).", "a search for a fragment's poses with the learned potential PET-MAD (133 atoms): 1,886 s on 16 vCPUs (AMD EPYC).", "a search for a step's saddles with the learned potential PET-MAD, 4 runs (133 to 143 atoms): 822 to 3,315 s each on 16 vCPUs (AMD EPYC, Intel Xeon).", "a search for a fragment's poses among spectators with the learned potential PET-MAD (143 atoms): 2,244 s on 16 vCPUs (AMD EPYC).", "rev-vdW-DF2 search for a saddle and its ends in our DFT code, with the learned potential PET-MAD choosing the steps, 5 runs (143 atoms): 1,506 to 3,575 s each on 16 vCPUs (AMD EPYC, Intel Xeon).", "r²SCAN+rVV10 single point on a slab in our DFT code, with a search for lower electronic states, 2 runs (110 to 143 atoms): 335 to 557 s each on 16 vCPUs (AMD EPYC, Intel Xeon).", "optB88-vdW single point on a slab in our DFT code, with a search for lower electronic states, 2 runs (110 to 143 atoms): 96 to 111 s each on 16 vCPUs (AMD EPYC).", "RPBE single point on a slab in our DFT code, with a search for lower electronic states, 2 runs (110 to 143 atoms): 61 to 86 s each on 16 vCPUs (AMD EPYC).", "rev-vdW-DF2 force constants of an adsorbate by finite differences in our DFT code, 6 runs (143 atoms): 1,687 to 2,734 s each on 16 vCPUs (AMD EPYC, Intel Xeon)."]}